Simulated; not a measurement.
{"formula": "LiNbCl6", "space_group": "R-3", "property": "point defect", "of": {"defect": "Mg on Li's site"}, "method": {"name": "HSE06 supercell at one k-point, with the atoms held where r²SCAN+rVV10 left them after a search in PBEsol, and corrected for its size", "program": "VASP 6.6.1, with our DFT code for the band gap and the permittivities, and pydefect 0.10.1 for the correction"}, "notes": ["Charges from +1 to −1 were calculated, in a supercell of 48 atoms whose images lie 10.9 Å apart. There, at one mean-value k-point, away from Γ, VASP relaxed nine defect structures with PBEsol, and then, with r²SCAN+rVV10, the best at each charge that the defect held. A relaxation stops, often at its first step in the second functional, once it is predicted to gain under 4 meV more in the first or 8 meV in the second, and that gain is counted. One that runs out of steps may have up to 50 meV left. The size correction (after Kumagai and Oba) uses a static permittivity of 13.7 to 18.7 by axis.", "Only the nearest neighbours are listed, so longer bonds may be left out.", "The remaining notes are on the crystal's structure and ground state.", "The gap of a halide in r²SCAN+rVV10 is typically 25 to 35% too narrow, by our tests."], "caution": "Some of these results are doubtful; see the notes after them.", "structure": {"cell": {"a": 6.137, "c": 16.871}, "sites": [["Li", "3a", 0, 0, 0], ["Nb", "3b", 0, 0, 0.5], ["Cl", "18f", 0, 0.3153, 0.5805]], "relaxed_in": "r²SCAN+rVV10", "starting_structure": "a calculated one from the Alexandria database"}, "values": {"host_band_gap_eV": 3.13, "stable_charges": [1, 0], "further_charges_may_be_stable": true, "transition_levels": [{"charges": "+1/0", "above_valence_band_eV": null, "below_conduction_band_eV": null}]}, "ground_state": {"method": "r²SCAN+rVV10", "program": "our DFT code", "energy_above_hull_meV_per_atom": 21, "magnetic_order": "none"}, "notes_on_the_results": {"notes": ["The perfect crystal gains by a distortion that a defect or a carrier set off in another calculation, so it is probably unstable at 0 K, and these numbers are for the undistorted form.", "VASP then ran HSE06 on two of the defect's structures and on the perfect cell, with the atoms held. Those are the states that were stable in r²SCAN or might become so, and the hybrid hasn't tested any other charge. The valence-band top is the perfect cell's highest level, moved by r²SCAN's step from its k-point to the true top, and the gap of 3.1 eV is HSE06's by our DFT code.", "A carrier is widely spread in the hybrid. In so small a cell its exchange with itself and the size correction then make its level too deep, so that isn't settled.", "As the Fermi level rises through the gap, the defect's charge goes from +1 to 0. (+1/0) isn't settled, and came out 2.78 eV above the valence-band top and 0.35 eV below the conduction-band bottom. No negative state was found to be stable in the gap (but no starting structure put a second electron into the first one's distortion).", "Counting from the valence-band top, the study from r²SCAN+rVV10's energies, in the same gap, has (+1/0) at 2.62 eV. That study's energy at a charge of 0 isn't plain r²SCAN's, whose self-interaction tends to spread a carrier. The trapped electron's energy is taken from its orbital, as calculated in the same structure without that carrier.", "At a charge of +1, it has 6 Cl at 2.51 Å, where Li had 6 Cl at 2.56 Å. At a charge of 0, with one unpaired electron and 92% of the atoms' spin on one Nb, it has 6 Cl at 2.41 to 2.55 Å, where Li had 6 Cl at 2.56 Å.", "At a charge of 0 a carrier has a wide orbital, which in so small a cell gains up to 0.12 eV too much by exchange with itself, so it may be bound that much less. With self-interaction taken out, the study in r²SCAN traps an electron 0.51 eV from the conduction-band bottom, at a charge of 0. Methods can differ by half an eV or more on such a carrier, even on one structure.", "At a charge of −1 the extra electrons spread widely from each of the search's usual starting structures that settled in PBEsol, whose conduction band lies too low. A DX centre isn't ruled out.", "HSE06 often makes so wide a gap too narrow, by a few tenths of an eV or, in the widest, by over 2 eV, so levels may lie further from one edge or both than is given, and one just inside the true gap may be missed."], "on_the_method": {"known_error": "Twenty donors' levels were 0.13 eV from measured ones on average, but the eight deeper than 0.1 eV were 0.3 off and the worst 1.2."}}, "run_times": {"this_property": ["Our DFT code, r²SCAN single point, 2 runs (8 atoms): 3 s (4×4×4 k-mesh) and 5 s (6×6×6 k-mesh) on 4 vCPUs (Intel Xeon).", "Our DFT code, r²SCAN single point with band energies, 4 runs (8 atoms): from 4 s (4×4×4 k-mesh, bands at 26 k-points) to 5 s (4×4×4 k-mesh, bands at 30 k-points) on 4 vCPUs (Intel Xeon), summing to 18 s.", "Our DFT code, HSE06 single point with band energies (8 atoms, 4×4×4 k-mesh, bands at 3 k-points): 22 s on 16 vCPUs (AMD EPYC).", "Our DFT code, r²SCAN DFPT Γ-point phonons, permittivity and Born charges with their ground state (8 atoms, 98 k-points, further k-points of its own for the field's response): 18 s on 16 vCPUs (AMD EPYC).", "pydefect, finite-size charge corrections, 12 runs: 1 to 4 s each on 4 vCPUs (AMD EPYC), summing to 26 s.", "Its runs, timed or not, include those on the perfect crystal, and the semilocal search for the defect's structures."]}}